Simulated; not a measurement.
{"formula": "BaMgAg2In", "space_group": "I-4m2", "property": "relaxed structure and formation energy", "method": {"name": "r²SCAN", "program": "dft", "known_error": "On alloys and other crystals with few anions or none in our tests, it missed measured formation enthalpies by 0.05 eV per atom and volumes by 1.5% on average. Its competing phases and elements may have used any of our builds. Put on one zero, their energies agreed within 0.13 meV per atom in nine of ten, but about one magnetic run in fifty ended in another state."}, "notes": ["A learned potential took the relaxation's first steps, and DFT finished it. No distortion of lower symmetry was looked for, except any that an order of spins or orbitals brings, so the crystal may be unstable against one.", "The hull is built from a list of measured and predicted phases of these elements, in the same method. Most of those were relaxed by a learned potential and then loosely by DFT, which in a few left the potential's cell as it was.", "In our tests the cohesive energies of 22 transition metals missed by 0.4 eV per atom on average, and a compound carries its elements' errors in proportion.", "The states at the Fermi level are averaged over about 0.1 eV.", "The formation energy is relative to bcc Ba, hcp Mg, fcc Ag and tetragonal In.", "Our list of phases has no other structure of this formula, so none was compared."], "values": {"formation_energy_eV_per_atom": -0.291, "energy_above_hull_meV_per_atom": 77, "cohesive_energy_eV_per_atom": 2.67, "band_gap_eV": 0.0, "states_at_fermi_level_per_eV_per_atom": 0.54, "unenhanced_sommerfeld_coefficient_mJ_per_K2_per_mol_of_atoms": 1.28, "density_g_per_cm3": 6.14, "volume_Å3_per_atom": 26.61, "magnetic_order": "none", "dimensions_of_bonding": 3, "is_polar": false, "nearest_neighbours_Å": {"Ag–In": 2.86, "Mg–Ag": 2.86, "Ba–Ag": 3.56}, "neighbours": {"Ba": "8 Ag at 3.56 Å, 4 Mg at 3.89 Å and 4 In at 3.89 Å", "Mg": "4 Ag at 2.86 Å, 4 In at 3.25 Å and 4 Ba at 3.89 Å [distorted cuboctahedron]", "Ag": "2 Mg at 2.86 Å, 2 In at 2.86 Å, 1 Ag at 2.87 Å and 4 Ba at 3.56 Å", "In": "4 Ag at 2.86 Å, 4 Mg at 3.25 Å and 4 Ba at 3.89 Å [distorted cuboctahedron]"}, "lowest_mixture_of_other_formulas": [{"formula": "MgAg", "space_group": "Pm-3m", "share_of_atoms": 0.4, "formation_energy_eV_per_atom": -0.211, "structure_is_from": "the Materials Project"}, {"formula": "BaAg2", "space_group": "P6/mmm", "share_of_atoms": 0.3, "formation_energy_eV_per_atom": -0.291, "structure_is_from": "the Materials Project"}, {"formula": "BaIn2", "space_group": "Imma", "share_of_atoms": 0.3, "formation_energy_eV_per_atom": -0.655, "structure_is_from": "the Materials Project"}], "energy_above_that_mixture_meV_per_atom": 77}, "structure": {"cell": {"a": 4.601, "c": 12.572}, "sites": [["Ba", "2a", 0, 0, 0], ["Mg", "2c", 0, 0.5, 0.25], ["Ag", "4e", 0, 0, 0.3857], ["In", "2d", 0, 0.5, 0.75]], "relaxed_in": "r²SCAN", "before_relaxation": {"source": "a calculated one from the Alexandria database", "space_group": "I-4m2", "cell": {"a": 4.613, "c": 12.802}, "sites": [["Ba", "2a", 0, 0, 0], ["Mg", "2c", 0, 0.5, 0.25], ["Ag", "4e", 0, 0, 0.3867], ["In", "2d", 0, 0.5, 0.75]]}}, "notes_on_the_results": {"notes": ["The BaAg₂ in the mixture lies 7 meV per atom below a measured form, which is in space group Imma (COD 2009180).", "No lower state came from starting with parallel spins."]}, "run_times": {"relaxation_and_ground_state": ["The learned potential PET-MAD, first guess at the structure, which DFT may not use (5 atoms): 11 s on 4 vCPUs (AMD EPYC).", "r²SCAN single point, 5 runs (5 atoms): from 7 s (243 k-points, light settings) to 16 s (800 k-points) on 4 vCPUs (AMD EPYC), summing to 59 s.", "r²SCAN relaxation (5 atoms, 288 k-points, 5 steps): 15 s on 4 vCPUs (AMD EPYC).", "r²SCAN single point with band energies (5 atoms, 400 k-points, bands at 153 k-points): 26 s on 4 vCPUs (AMD EPYC).", "Together these used 7.4 vCPU-minutes."]}}